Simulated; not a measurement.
{"formula": "Ni3Pt2Ga2", "space_group": "C2/m", "property": "plasma frequency and Fermi velocity", "method": {"name": "r²SCAN", "program": "The DFT code and BoltzTraP2 26.3.1", "known_error": "In our tests on 28 metals, its plasma frequencies missed the measured ones by 13% in the median and were mostly too high, most of all in the magnets Fe and FeSn, at 1.7 and 2.6 times the measured."}, "notes": ["BoltzTraP2 interpolated the bands from 1675 irreducible k-points. The sums over the Fermi surface are at 300 K, without spin–orbit coupling. The plasma frequency is Drude's, unscreened. All electrons are taken to have one mean free path λ, which isn't calculated. Correlations that make electrons heavier are left out.", "These are the figures of the magnetic order that is given, and can change much with that order.", "The remaining notes are on the crystal's structure and ground state.", "r²SCAN can give a metal moments that are too large, or that the real one lacks, and can choose the wrong order."], "caution": "The crystal's structure or ground state is in some doubt; see the notes after the results.", "structure": {"cell": {"a": 8.563, "b": 3.491, "c": 6.101, "beta": 93.65}, "sites": [["Ni", "2a", 0, 0, 0], ["Ni", "4i", 0.2978, 0, 0.8822], ["Pt", "4i", 0.4123, 0, 0.2895], ["Ga", "4i", 0.1319, 0, 0.3882]], "relaxed_in": "r²SCAN", "starting_structure": "a calculated one from the Alexandria database"}, "values": {"plasma_frequency_eV": 4.48, "rms_fermi_velocity_1e5_m_per_s": 4.02, "resistivity_times_mean_free_path_1e-16_ohm_m2": 11.6, "lowest_plasma_frequency_eV": 3.77, "highest_plasma_frequency_eV": 4.96, "resistivity_times_mean_free_path_along_best_axis_1e-16_ohm_m2": 10.1, "resistivity_times_mean_free_path_along_worst_axis_1e-16_ohm_m2": 15.6, "spin_polarisation_of_current_percent": 48}, "ground_state": {"method": "r²SCAN", "program": "dft", "energy_above_hull_meV_per_atom": 114, "magnetic_order": "ferromagnetic", "kind_of_order_is_decided_in_this_method": false}, "notes_on_the_results": {"notes": ["The plasma frequency is 4.96 eV along b, 4.64 at 15° from a and 3.77 at 15° from the normal to the ab plane, with a root mean square of 4.48.", "The resistivity times λ is 10.1 × 10⁻¹⁶ Ω m² at 12° from a, 10.4 along b and 15.6 at 12° from the normal to the ab plane, with a harmonic mean of 11.6.", "The mean plasma frequency is 3.85 eV for the majority spin and 2.30 eV for the minority spin, which add in squares. In these sums the two spins have 0.22 and 0.39 states per eV and atom, with root-mean-square velocities of 5.74 and 2.58 × 10⁵ m/s. With one relaxation time, the current's spin polarisation is 48%, in favour of the majority spin.", "The remaining notes are on the crystal's structure and ground state.", "The magnetic order is undecided, since the lowest states are too close to rank with confidence."]}, "run_times": {"this_property": ["r²SCAN single point with band energies, 7 runs (7 atoms, 1,296 k-points, spin-polarised): from 18 s (bands at 224 k-points) to 43 s (bands at 320 k-points) on 16 vCPUs, summing to 3.1 min.", "BoltzTraP2, band interpolation and Boltzmann transport, 3 runs (7 atoms): from 17 s (11 bands, 224 irreducible k-points) to 29 s (13 bands, 1,675 irreducible k-points) on 4 vCPUs (AMD EPYC), summing to 65 s.", "Together these used 54 vCPU-minutes."]}}